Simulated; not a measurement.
{"formula": "Cs2TlPaF8", "space_group": "I-4m2", "property": "effective masses", "method": {"name": "r²SCAN without spin–orbit coupling or phonons, as the bare bands' conductivity masses, averaged over each edge's carriers at 300 K", "program": "The DFT code and BoltzTraP2 26.3.1"}, "notes": ["A carrier's mass is the harmonic mean over directions.", "The distance to the next band is the least at one k-point, among the states within 0.1 eV of the edge.", "Values are capped at 50 mₑ. A heavier mass is only rough, and the interpolation's noise can make it far too light.", "In reality an actinide's 5f bands are much changed by spin–orbit coupling and by correlation, which are left out, so the figures for any edge that is made of them are only a rough guide.", "Coordinates of k are in the reciprocal axes of the conventional cell.", "The remaining notes are on the crystal's structure and ground state.", "Few compounds of Pa have been made, so a missing competing phase is likelier than usual.", "Where empty 5f levels set the gap, that in r²SCAN can be far narrower than a hybrid functional's, and we haven't tested it against measurement.", "With spin–orbit coupling a gap in r²SCAN is usually too narrow, so it needn't be nearer the real one than the gap without."], "caution": "Some of these results are doubtful; see the notes after them.", "structure": {"cell": {"a": 6.455, "c": 12.258}, "sites": [["Cs", "2a", 0, 0, 0], ["Cs", "2c", 0, 0.5, 0.25], ["Tl", "2b", 0, 0, 0.5], ["Pa", "2d", 0, 0.5, 0.75], ["F", "16j", 0.1954, 0.2989, 0.6455]], "relaxed_in": "r²SCAN", "starting_structure": "a calculated one from the Alexandria database"}, "values": {"electron_mass_mₑ": "over 50", "electron_masses_by_direction_mₑ": {"in the ab plane": "over 50", "along c": "over 50"}, "electron_density_of_states_mass_mₑ": 46, "effective_density_of_conduction_states_at_300_K_per_cm3": 7.9e+21, "conduction_bottom_at": "zone-boundary point k = (0, 0, 1)", "distance_to_the_next_conduction_band_eV": 0.0, "hole_mass_mₑ": 4.4, "hole_masses_by_direction_mₑ": {"in the ab plane": 3.0, "along c": "over 50"}, "hole_density_of_states_mass_mₑ": 6.8, "effective_density_of_valence_states_at_300_K_per_cm3": 4.5e+20, "valence_top_at": "zone-boundary point k = (0.5, 0.5, 0.5)", "distance_to_the_next_valence_band_eV": 0.72}, "ground_state": {"method": "r²SCAN", "program": "dft", "energy_above_hull_meV_per_atom": 19, "magnetic_order": "none"}, "notes_on_the_results": {"notes": ["Electrons, whose edge lies at the zone-boundary point k = (0, 0, 1): 250 mₑ in the ab plane and 170 along c, with a harmonic mean of 220. Their density-of-states mass, with all bands and valleys, is 46.2 mₑ. At the edge's own wavevector, the next band lies 0.03 eV higher. Among the states within 0.1 eV of the edge, that vertical distance falls to zero.", "Holes, whose edge lies at the zone-boundary point k = (0.5, 0.5, 0.5): 2.98 mₑ in the ab plane and 82 along c, with a harmonic mean of 4.38. Their density-of-states mass, with all bands and valleys, is 6.82 mₑ. At the edge's own wavevector, the next band lies 0.80 eV lower. Among the states within 0.1 eV of the edge, that vertical distance falls to about 0.72 eV."], "on_the_method": {"known_error": "We have no test on bands as narrow as its electrons' and holes', whose masses depend strongly on the functional, and whose real carriers often hop as small polarons."}}, "run_times": {"this_property": ["r²SCAN single point with band energies (12 atoms, 36 k-points, bands at 27 k-points): 16 s on 4 vCPUs (Intel Xeon).", "r²SCAN single point with band energies, 3 runs (12 atoms, 36 k-points): from 7 s (bands at 150 k-points) to 40 s (bands at 320 k-points) on 16 vCPUs, summing to 62 s.", "BoltzTraP2, band interpolation and Boltzmann transport (12 atoms, 7 bands, 137 irreducible k-points): 7 s on 4 vCPUs (AMD EPYC).", "Together these used 18 vCPU-minutes."]}}